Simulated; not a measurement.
{"series": "Ions by the loss of SiH3 from SiH₄₋ₙ(SiH3)ₙ, in the gas", "what_changes": "the number of H ligands that SiH3 replaces, n", "about": "These values are gathered from the members' own records, and the series may have further members that aren't given here. A pair of members is compared in the methods that have both. The methods disagree on it if two put it in opposite orders, each by more than any stated margin, and it's otherwise too close to tell if one is within that margin. Signs are counted likewise. A percentage is null where the mean size is within the margin. Agreement between methods doesn't show that they're right.", "quantities": [{"quantity": "the threshold at 0 K of dissociative ionisation, in eV", "methods_and_checks": ["A threshold is the least energy that an electron has to bring for the parts at rest, with no barrier or resonance calculated, and a negative one means that the step gives out energy. Single points in PySCF, in a triple-zeta basis with diffuse functions (quadruple zeta for CCSD(T)), on ωB97X-D3(BJ) structures, with a shared spin–orbit shift and, unless the value is vertical, zero-point energy. A member may never have been made. Each ion has the lowest form that any start reached. Other isomers weren't searched for, and may lie lower. The check that follows covers only the members that are marked as within it. On 16 measured thresholds of dissociative ionisation (of halomethanes, three hydrides and three carbonyls), ωB97M-V is off by a mean of 0.25 eV (2.1%), which passes the limit of 3% that was set beforehand, as do its trends."], "members": [{"member": "e⁻ + Si2H6 → SiH3⁺ + SiH3 + 2 e⁻", "ωB97M-V": 11.26, "PBE0-D3(BJ)": 11.38, "r²SCAN-D4": 11.35, "B2GP-PLYP-D3(BJ)": 11.22, "CCSD(T)": 11.32}, {"member": "e⁻ + Si3H8 → Si2H5⁺ + SiH3 + 2 e⁻", "ωB97M-V": 10.73, "PBE0-D3(BJ)": 10.85, "r²SCAN-D4": 10.81, "B2GP-PLYP-D3(BJ)": 10.71, "CCSD(T)": 10.82}, {"member": "e⁻ + i-Si4H10 → SiH(SiH3)2⁺ + SiH3 + 2 e⁻", "ωB97M-V": 10.44, "PBE0-D3(BJ)": 10.53, "r²SCAN-D4": 10.49, "B2GP-PLYP-D3(BJ)": 10.42, "CCSD(T)": 10.53}, {"member": "e⁻ + Si5H12 → Si(SiH3)3⁺ + SiH3 + 2 e⁻", "ωB97M-V": 10.29, "PBE0-D3(BJ)": 10.36, "r²SCAN-D4": 10.3, "B2GP-PLYP-D3(BJ)": 10.28, "CCSD(T)": 10.38}], "agreement": {"margin": 0.05, "all methods": {"on_each_member's_sign": {"agree": 4, "disagree": 0}, "on_each_pair's_order": {"agree": 6, "disagree": 0}}, "PBE0-D3(BJ) against ωB97M-V": {"on_each_member's_sign": {"agree": 4, "disagree": 0}, "on_each_pair's_order": {"agree": 6, "disagree": 0}, "mean_difference": 0.1, "mean_absolute_difference_as_percent_of_the_mean_size": 0.9, "mean_absolute_difference_in_changes_between_members_as_percent_of_their_mean_size": 5.6}, "r²SCAN-D4 against ωB97M-V": {"on_each_member's_sign": {"agree": 4, "disagree": 0}, "on_each_pair's_order": {"agree": 6, "disagree": 0}, "mean_difference": 0.0575, "mean_absolute_difference_as_percent_of_the_mean_size": 0.5, "mean_absolute_difference_in_changes_between_members_as_percent_of_their_mean_size": 8.4}, "B2GP-PLYP-D3(BJ) against ωB97M-V": {"on_each_member's_sign": {"agree": 4, "disagree": 0}, "on_each_pair's_order": {"agree": 6, "disagree": 0}, "mean_difference": -0.0225, "mean_absolute_difference_as_percent_of_the_mean_size": 0.2, "mean_absolute_difference_in_changes_between_members_as_percent_of_their_mean_size": 2.8}, "CCSD(T) against ωB97M-V": {"on_each_member's_sign": {"agree": 4, "disagree": 0}, "on_each_pair's_order": {"agree": 6, "disagree": 0}, "mean_difference": 0.0825, "mean_absolute_difference_as_percent_of_the_mean_size": 0.8, "mean_absolute_difference_in_changes_between_members_as_percent_of_their_mean_size": 2.8}}}, {"quantity": "the threshold at 0 K of dissociative attachment, with the electron on what remains, in eV", "methods_and_checks": ["A threshold is the least energy that an electron has to bring for the parts at rest, with no barrier or resonance calculated, and a negative one means that the step gives out energy. Single points in PySCF, in a triple-zeta basis with diffuse functions (quadruple zeta for CCSD(T)), on ωB97X-D3(BJ) structures, with a shared spin–orbit shift and, unless the value is vertical, zero-point energy. A member may never have been made. Each ion has the lowest form that any start reached. Other isomers weren't searched for, and may lie lower. Thresholds of attachment aren't checked against measurements."], "members": [{"member": "e⁻ + Si2H6 → SiH3⁻ + SiH3", "ωB97M-V": 1.84, "PBE0-D3(BJ)": 1.84, "r²SCAN-D4": 1.74, "B2GP-PLYP-D3(BJ)": 1.96, "CCSD(T)": 1.85}, {"member": "e⁻ + Si3H8 → Si2H5⁻ + SiH3", "ωB97M-V": 1.35, "PBE0-D3(BJ)": 1.37, "r²SCAN-D4": 1.25, "B2GP-PLYP-D3(BJ)": 1.48, "CCSD(T)": 1.38}, {"member": "e⁻ + i-Si4H10 → SiH(SiH3)2⁻ + SiH3", "ωB97M-V": 0.95, "PBE0-D3(BJ)": 0.98, "r²SCAN-D4": 0.86, "B2GP-PLYP-D3(BJ)": 1.08, "CCSD(T)": 0.98}, {"member": "e⁻ + Si5H12 → Si(SiH3)3⁻ + SiH3", "ωB97M-V": 0.62, "PBE0-D3(BJ)": 0.66, "r²SCAN-D4": 0.53, "B2GP-PLYP-D3(BJ)": 0.74, "CCSD(T)": 0.67}], "agreement": {"margin": 0.05, "all methods": {"on_each_member's_sign": {"agree": 4, "disagree": 0}, "on_each_pair's_order": {"agree": 6, "disagree": 0}}, "PBE0-D3(BJ) against ωB97M-V": {"on_each_member's_sign": {"agree": 4, "disagree": 0}, "on_each_pair's_order": {"agree": 6, "disagree": 0}, "mean_difference": 0.0225, "mean_absolute_difference_as_percent_of_the_mean_size": 1.9, "mean_absolute_difference_in_changes_between_members_as_percent_of_their_mean_size": 3.2}, "r²SCAN-D4 against ωB97M-V": {"on_each_member's_sign": {"agree": 4, "disagree": 0}, "on_each_pair's_order": {"agree": 6, "disagree": 0}, "mean_difference": -0.095, "mean_absolute_difference_as_percent_of_the_mean_size": 8.0, "mean_absolute_difference_in_changes_between_members_as_percent_of_their_mean_size": 1.0}, "B2GP-PLYP-D3(BJ) against ωB97M-V": {"on_each_member's_sign": {"agree": 4, "disagree": 0}, "on_each_pair's_order": {"agree": 6, "disagree": 0}, "mean_difference": 0.125, "mean_absolute_difference_as_percent_of_the_mean_size": 10.5, "mean_absolute_difference_in_changes_between_members_as_percent_of_their_mean_size": 1.0}, "CCSD(T) against ωB97M-V": {"on_each_member's_sign": {"agree": 4, "disagree": 0}, "on_each_pair's_order": {"agree": 6, "disagree": 0}, "mean_difference": 0.03, "mean_absolute_difference_as_percent_of_the_mean_size": 2.5, "mean_absolute_difference_in_changes_between_members_as_percent_of_their_mean_size": 3.0}}}, {"quantity": "the threshold at 0 K of dissociative attachment, with the electron on what is lost, in eV", "methods_and_checks": ["A threshold is the least energy that an electron has to bring for the parts at rest, with no barrier or resonance calculated, and a negative one means that the step gives out energy. Single points in PySCF, in a triple-zeta basis with diffuse functions (quadruple zeta for CCSD(T)), on ωB97X-D3(BJ) structures, with a shared spin–orbit shift and, unless the value is vertical, zero-point energy. A member may never have been made. Each ion has the lowest form that any start reached. Other isomers weren't searched for, and may lie lower. Thresholds of attachment aren't checked against measurements."], "members": [{"member": "e⁻ + Si3H8 → Si2H5 + SiH3⁻", "ωB97M-V": 1.78, "PBE0-D3(BJ)": 1.8, "r²SCAN-D4": 1.69, "B2GP-PLYP-D3(BJ)": 1.91, "CCSD(T)": 1.82}, {"member": "e⁻ + i-Si4H10 → SiH(SiH3)2 + SiH3⁻", "ωB97M-V": 1.74, "PBE0-D3(BJ)": 1.76, "r²SCAN-D4": 1.65, "B2GP-PLYP-D3(BJ)": 1.87, "CCSD(T)": 1.77}, {"member": "e⁻ + Si5H12 → Si(SiH3)3 + SiH3⁻", "ωB97M-V": 1.71, "PBE0-D3(BJ)": 1.74, "r²SCAN-D4": 1.63, "B2GP-PLYP-D3(BJ)": 1.86, "CCSD(T)": 1.75}], "agreement": {"margin": 0.05, "all methods": {"on_each_member's_sign": {"agree": 3, "disagree": 0}, "on_each_pair's_order": {"agree": 0, "disagree": 0, "too_close_to_tell": 3}}, "PBE0-D3(BJ) against ωB97M-V": {"on_each_member's_sign": {"agree": 3, "disagree": 0}, "on_each_pair's_order": {"agree": 1, "disagree": 0, "too_close_to_tell": 2}, "mean_difference": 0.0233, "mean_absolute_difference_as_percent_of_the_mean_size": 1.3, "mean_absolute_difference_in_changes_between_members_as_percent_of_their_mean_size": null}, "r²SCAN-D4 against ωB97M-V": {"on_each_member's_sign": {"agree": 3, "disagree": 0}, "on_each_pair's_order": {"agree": 1, "disagree": 0, "too_close_to_tell": 2}, "mean_difference": -0.0867, "mean_absolute_difference_as_percent_of_the_mean_size": 5.0, "mean_absolute_difference_in_changes_between_members_as_percent_of_their_mean_size": null}, "B2GP-PLYP-D3(BJ) against ωB97M-V": {"on_each_member's_sign": {"agree": 3, "disagree": 0}, "on_each_pair's_order": {"agree": 0, "disagree": 0, "too_close_to_tell": 3}, "mean_difference": 0.137, "mean_absolute_difference_as_percent_of_the_mean_size": 7.8, "mean_absolute_difference_in_changes_between_members_as_percent_of_their_mean_size": null}, "CCSD(T) against ωB97M-V": {"on_each_member's_sign": {"agree": 3, "disagree": 0}, "on_each_pair's_order": {"agree": 1, "disagree": 0, "too_close_to_tell": 2}, "mean_difference": 0.0367, "mean_absolute_difference_as_percent_of_the_mean_size": 2.1, "mean_absolute_difference_in_changes_between_members_as_percent_of_their_mean_size": null}}}]}